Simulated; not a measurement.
{"formula": "KAc2PaSe6", "space_group": "R3", "property": "spin–orbit splittings at the band edges", "method": {"name": "r²SCAN with spin–orbit coupling", "program": "dft", "known_error": "In our tests on 11 semiconductors with no atom heavier than tellurium, r²SCAN's split-off energies were typically 5% under the measured ones (in Carrier and Wei, arXiv:cond-mat/0403409), while its gaps are usually too narrow, and its spin splittings have had only one test against measurement (Sakano et al., arXiv:1205.3005)."}, "notes": ["The bands, and so the gap, were made self-consistent with spin–orbit coupling, with no atom moved.", "Coordinates of k are in the reciprocal axes of the conventional cell.", "The remaining notes are on the crystal's structure and ground state.", "Few compounds of Pa have been made, so a missing competing phase is likelier than usual.", "The gap in r²SCAN+rVV10 is typically 20 to 30% too narrow, by our tests.", "With spin–orbit coupling a gap in r²SCAN+rVV10 is usually too narrow, so it needn't be nearer the real one than the gap without."], "structure": {"cell": {"a": 7.724, "c": 19.925}, "sites": [["K", "3a", 0, 0, 0], ["Ac", "3a", 0, 0, 0.21], ["Ac", "3a", 0, 0, 0.7264], ["Pa", "3a", 0, 0, 0.5209], ["Se", "9b", 0.0477, 0.343, 0.1136], ["Se", "9b", 0.0674, 0.6851, 0.277]], "relaxed_in": "r²SCAN+rVV10", "starting_structure": "a calculated one from the Alexandria database"}, "values": {"r²SCAN_gap_without_the_coupling_eV": 1.93, "r²SCAN_gap_with_the_coupling_eV": 1.73, "valence_top_at": "near k = (0.09, 0.41, 1.16)", "conduction_bottom_at": "near k = (0, 0, 0.81)", "valence_spin_splitting_meV": 51, "valence_spin_splitting_coefficient_α_eV_Å": 0.3, "conduction_spin_splitting_meV": 32}, "ground_state": {"method": "r²SCAN+rVV10", "program": "dft", "energy_above_hull_meV_per_atom": 96, "magnetic_order": "none"}, "notes_on_the_results": {"notes": ["Without the coupling, neither edge is a threefold level that lies clear of the other bands, so no split-off energy is given.", "Spins at the valence edge: the band's two branches lie 51 meV apart. The edge lies 0.101 Å⁻¹ from the zone-boundary point k = (0, 0.5, 1), where time reversal makes them meet, and 14 meV higher than the band there. Near that point they part by 2αk, with a linear coefficient α of 0.30 eV Å roughly along [1 −1 0], 0.14 roughly along [2 3 3], and 0.09 at right angles to both. The spins mix Rashba's pattern with a radial one. Their component along any one axis makes up at most 77% of their squared length, with each direction of k weighted by its splitting squared. Rashba's pattern makes up 28% of the spins' squared length, with the same weights.", "Spins at the conduction edge: the band's two branches lie 32 meV apart, with their spins along [0 0 1]. The edge is a valley away from the k-points at which time reversal makes them meet, so it has no linear coefficient. Of such points the band comes nearest to the edge at the zone-boundary point k = (0, 0, 1.5), 15 meV higher, near which its branches part by 2αk, with α of 0.11 eV Å along [0 0 1] and next to nothing across it."]}, "run_times": {"this_property": ["r²SCAN single point, 2 runs (10 atoms): 11 s (3×3×3 k-mesh) and 22 s (5×5×5 k-mesh) on 4 vCPUs (AMD EPYC).", "r²SCAN single point with band energies, 2 runs (10 atoms, 3×3×3 k-mesh): 29 s (bands at 48 k-points) and 29 s (bands at 46 k-points) on 4 vCPUs (AMD EPYC).", "r²SCAN+SOC single point with band energies (10 atoms, 3×3×3 k-mesh, with a search for the band edges over many further k-points): 6.1 min on 16 vCPUs (Intel Xeon).", "Together these used 1.7 vCPU-hours."]}}